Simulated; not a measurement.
{"formula": "AlP", "space_group": "F-43m", "property": "the electronic and static permittivities, Born charges and optical vibrations at Γ", "method": {"name": "a repeat of the dielectric response, starting from the crystal as relaxed in r²SCAN", "program": "VASP 6.6.1", "run_in": "r²SCAN", "the_first_calculation_was_run_in": "r²SCAN", "as_run": ["VASP calculated the response to a field from finite fields, and the vibrations at Γ from displacements in r²SCAN, for the crystal as our DFT code relaxed it."], "by_quantity": ["birefringence: r²SCAN, of the electrons alone, at long wavelengths; in size", "refractive index: r²SCAN, of the electrons alone, at long wavelengths"], "the_first_calculation_in_general": "Perturbation theory gives the electronic permittivity and, except in most magnets, the Born charges. Where it can't take the ground state's functional, another stands in. Harmonic vibrations give the ions' part. Against measurements, r²SCAN's electronic permittivity was typically 5% off (HSE06's 2%), at worst 31% high or 66% low, and the top frequency 3%. Across 120 crystals, r²SCAN's static permittivity was typically 4% off below 20, and 21% above. Our DFT code gives the electrons' response and force constants. A repeat uses VASP. Our own scripts take slopes where runs give only forces or Berry phases, impose symmetry and sum rules, find the modes, and apply Gonze and Lee's formulas.", "caveats": ["VASP's response to a field is on a fixed k-mesh, and unlike our DFT code's has no test of its own error."]}, "notes": ["VASP calculated the response to a field from finite fields, and the vibrations at Γ from displacements in r²SCAN, for the crystal as our DFT code relaxed it.", "VASP's response to a field is on a fixed k-mesh, and unlike our DFT code's has no test of its own error. We set its finite fields up to 2.5 times as strong as those from which VASP warns of tunnelling."], "values": {"electronic_permittivity": 7.26, "static_permittivity": 9.4, "refractive_index": 2.695, "birefringence": 0, "lowest_optical_vibration_at_Γ_in_cm⁻¹": 439, "highest_vibration_at_Γ_without_the_longitudinal_shift_in_cm⁻¹": 439, "highest_vibration_at_Γ_with_the_longitudinal_shift_in_cm⁻¹": 500}, "structure": {"cell": {"a": 5.479}, "sites": [["Al", "4a", 0, 0, 0], ["P", "4c", 0.25, 0.25, 0.25]], "relaxed_in": "r²SCAN", "starting_structure": "a measured one from the Crystallography Open Database"}, "notes_on_the_results": {"notes": ["Electronic permittivity ε∞, with the ions held: 7.26. Well below the gap and above the vibrations, the mean gives a refractive index of 2.695.", "Born charges in e, as means over directions: Al +2.24, P −2.24.", "Static permittivity, with the ions free and the cell held: 9.42. The ions' part comes from the vibration at 439 cm⁻¹, whose kinetic energy is 53% Al and 47% P.", "Optical vibrations at Γ, without the longitudinal shift, in cm⁻¹: 439* (×3). Those marked * are infrared-active. With the field that a long polar wave brings, the highest frequency in any direction is 500 cm⁻¹."]}, "run_times": {"this_calculation": ["VASP, r²SCAN finite-field permittivity and Born charges with their ground state (2 atoms, 7×7×7 k-mesh): 9.2 min on 16 vCPUs (AMD EPYC).", "VASP, r²SCAN forces in one displaced cell for Γ phonons, 2 runs (2 atoms, 6×6×6 k-mesh): 13 to 17 s each on 16 vCPUs.", "Together these used 2.6 vCPU-hours."]}}